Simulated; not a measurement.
{"series": "Core levels after adsorption of light diatomic gases on TiN(111), with a full layer of NH in the places of the next N", "what_changes": "the molecule", "about": "These values are gathered from the members' own records, and the series may have further members that aren't given here. A pair of members is compared in the methods that have both. The methods disagree on it if two put it in opposite orders, each by more than any stated margin, and it's otherwise too close to tell if one is within that margin. Signs are counted likewise. A percentage is null where the mean size is within the margin. Agreement between methods doesn't show that they're right.", "quantities": [{"quantity": "O 1s binding energy from the Fermi level, in eV", "methods_and_checks": ["Plane-wave PAW DFT in VASP 6.6.1, as the difference of total energies with and without a core hole, corrected on a surface for the hole's periodic images. Each functional takes the same structure, which r²SCAN+rVV10 in our DFT code relaxed, mostly from a learned potential's proposal. Each element's binding energies are tied to one measured line, so the functionals' agreement on their size shows little, and it's their changes between members that test them. The runs have a frozen core, and on our test molecules r²SCAN's 2p shifts of Al, Si, P and S were on average 6 to 7% larger than all-electron PySCF's, by up to 0.6 eV, and some metals' were off by as large a share or more. A small shift whose initial- and final-state parts nearly cancel can be off by a larger one. A member with unlike atoms of an element gives the sort that its note names. Unless the quantity names an element, that atom can be of another element from one member to the next, as the one that binds comes first. Outside metals each face has its own zero, its vacuum level, so a change of binding energy between faces includes that of their potentials, and spectra wouldn't show it as it stands. Members can differ in their site and coverage, and their own records have the known errors."], "members": [{"member": "CO", "note": "1s of O in CO, bonded to C; its own record has a doubt; its sort is unchecked against measurements. With a hole in every cell the work function is under 2 eV, so the species probably draws too many electrons.", "r²SCAN": 533.83, "RPBE": 533.6, "PBEsol": 533.65}, {"member": "O2", "note": "1s of O in O2, bonded to O, and to Ti of the surface; its sort is unchecked against measurements", "r²SCAN": 531.09, "RPBE": 531.0, "PBEsol": 531.13}], "agreement": {"margin": 0.1, "all methods": {"on_each_member's_sign": {"agree": 2, "disagree": 0}, "on_each_pair's_order": {"agree": 1, "disagree": 0}}, "RPBE against r²SCAN": {"on_each_member's_sign": {"agree": 2, "disagree": 0}, "on_each_pair's_order": {"agree": 1, "disagree": 0}, "mean_difference": -0.16, "mean_absolute_difference_as_percent_of_the_mean_size": 0.0, "mean_absolute_difference_in_changes_between_members_as_percent_of_their_mean_size": 5.1}, "PBEsol against r²SCAN": {"on_each_member's_sign": {"agree": 2, "disagree": 0}, "on_each_pair's_order": {"agree": 1, "disagree": 0}, "mean_difference": -0.07, "mean_absolute_difference_as_percent_of_the_mean_size": 0.0, "mean_absolute_difference_in_changes_between_members_as_percent_of_their_mean_size": 8.0}}}, {"quantity": "shift from the substrate's own line, of a surface atom that the species has changed, in eV", "methods_and_checks": ["Plane-wave PAW DFT in VASP 6.6.1, as the difference of total energies with and without a core hole, corrected on a surface for the hole's periodic images. Each functional takes the same structure, which r²SCAN+rVV10 in our DFT code relaxed, mostly from a learned potential's proposal. Each element's binding energies are tied to one measured line, so the functionals' agreement on their size shows little, and it's their changes between members that test them. The runs have a frozen core, and on our test molecules r²SCAN's 2p shifts of Al, Si, P and S were on average 6 to 7% larger than all-electron PySCF's, by up to 0.6 eV, and some metals' were off by as large a share or more. A small shift whose initial- and final-state parts nearly cancel can be off by a larger one. A member with unlike atoms of an element gives the sort that its note names. Unless the quantity names an element, that atom can be of another element from one member to the next, as the one that binds comes first. Outside metals each face has its own zero, its vacuum level, so a change of binding energy between faces includes that of their potentials, and spectra wouldn't show it as it stands. Members can differ in their site and coverage, and their own records have the known errors."], "members": [{"member": "CO", "note": "1s of surface N bonded to 3 Ti, and to C of the species; its sort is unchecked against measurements", "r²SCAN": 2.11, "RPBE": 1.9, "PBEsol": 1.86}, {"member": "O2", "note": "2p3/2 of surface Ti bonded to 3 N, and to 2 O of the species; its sort is unchecked against measurements", "r²SCAN": 0.95, "RPBE": 0.75, "PBEsol": 0.67}], "agreement": {"margin": 0.1, "all methods": {"on_each_member's_sign": {"agree": 2, "disagree": 0}, "on_each_pair's_order": {"agree": 1, "disagree": 0}}, "RPBE against r²SCAN": {"on_each_member's_sign": {"agree": 2, "disagree": 0}, "on_each_pair's_order": {"agree": 1, "disagree": 0}, "mean_difference": -0.205, "mean_absolute_difference_as_percent_of_the_mean_size": 13.4, "mean_absolute_difference_in_changes_between_members_as_percent_of_their_mean_size": 0.9}, "PBEsol against r²SCAN": {"on_each_member's_sign": {"agree": 2, "disagree": 0}, "on_each_pair's_order": {"agree": 1, "disagree": 0}, "mean_difference": -0.265, "mean_absolute_difference_as_percent_of_the_mean_size": 17.3, "mean_absolute_difference_in_changes_between_members_as_percent_of_their_mean_size": 2.6}}}]}